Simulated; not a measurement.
{"material": "amorphous SiO₂/largely crystalline HfO₂ with an oxide layer of Te", "family": "dipole layers between amorphous silica and largely crystalline hafnia", "design": {"dopant": "Te", "codopant": null, "share": 50}, "added_cations_1e14_per_cm2": {"Te": 7.26}, "method": "Learned potentials made this structure. NEP89 quenched the two films, and PET-MAD relaxed them, and then, with every mass set to 25 u, melted the middle of the stack at 5000 K, held it at 3200 K for 4.5 ps, cooled it to 1400 K in 9 ps and then to 100 K, and relaxed it. r²SCAN at 500 eV (PAW, Γ point, dipole correction) then relaxed it for up to 12 steps, towards 0.12 eV/Å. Atoms tagged 0 stayed where the potentials put them, and those tagged 2 moved as one body. The undoped stacks' and crystalline oxides' values were calculated beforehand in the DFT code, with the same PAW files. A threshold shift is the vacuum step of a blank, which is the same stack with a layer of HfO₂, less this stack's.", "check_against_measurements": "This method missed its check: for six elements, differences between mean shifts were 0.32 V off, where 0.25 was allowed and predicting no change gives 0.44. That supports a large change's direction, and not its size. The other quantities are unchecked. No measured shift was compared for Te.", "limits": "There is no silicon channel, gate metal or fixed charge, and the layer was put at the interface by hand. The potentials have no explicit long-range electrostatics. PET-MAD's energies favour large dipoles more than r²SCAN's do, so it probably exaggerates differences between layers. The slab's free faces can set its gap. The melt's height is fixed by an assumed volume for each oxide, which the added thickness mostly repeats.", "note": "This is one small glass. Its step scatters from glass to glass by 0.6 to 1.2 V, depending on the layer, so only the mean of many is a prediction. A state's shares are as the DFT code divides it among the atoms, and another division would give other shares.", "zero_of_the_shifts": "The blank only adds HfO₂ to HfO₂, which should shift nothing, yet its vacuum step lies 0.26 ± 0.05 V from that of the stack with no layer, for an unknown cause. So the zero of these shifts is unsure by about that much, and those from the blank were mostly more negative than the measured ones.", "threshold_shift_of_all_cells_V": {"mean": -0.907, "standard_error": 0.072, "cells": 128, "mean_from_the_stack_with_no_layer": -0.642}, "r2SCAN": {"vacuum_step_hafnia_less_silica_eV": -0.345, "slab_gap_eV": 2.638, "highest_filled_state_shares": {"Si": 0.01, "O": 0.94, "Hf": 0.04, "Te": 0.01}, "lowest_empty_state_shares": {"Si": 0.02, "O": 0.45, "Hf": 0.05, "Te": 0.48}, "threshold_shift_V": -2.056, "largest_force_left_eV_per_angstrom": 0.083, "dopants": {"Te": {"effective_coordination_number": 3.21, "oxygen_bond_angstrom": 1.908, "share_of_its_oxygens_on_Si": 0.4, "share_of_its_oxygens_on_Hf": 0.6}}, "Si_O_Si_bridges": 39, "oxygens_on_one_Si": 18, "O_O_bonds": 0}, "structure_from_the_learned_potentials": {"cell_angstrom": [10.5, 10.5, 30.0], "elements": "Si O O O O O Si Si Si O O Si O O O O Si O Si O O Si Si O O O Si O O Si O O Si Si O Si O Si O O Si Si Si O O O O O Si O O O O O O O O O Si O O O Si O Si O Si O O O Si O Hf Hf Hf O O O O O O O O O O O O Hf Hf Hf O O Hf Hf Hf O Hf Hf O Hf Hf O O O O O Hf O O O Hf Hf O Hf O O O Hf O Hf O O O O O O O O Hf O O O O O O Hf Hf Hf O Hf O O O O O Te Te Te Te O O O O O O O O O O O O Te O Te O Te O Te", "tags": "111000101110100101011000000101000111100011001001010100101011011010010101222211222112211111121122212121211122111121112212211112222212212122211122111111111111111111111111", "positions_angstrom": [[10.091, 5.265, 11.083], [9.014, 5.345, 9.877], [4.36, 10.273, 9.836], [1.648, 9.165, 5.608], [3.771, 7.743, 5.23], [7.476, 1.032, 5.871], [0.896, 5.509, 18.831], [8.667, 5.42, 8.284], [6.912, 8.24, 11.194], [10.432, 0.574, 12.709], [7.413, 3.511, 13.485], [5.131, 8.196, 6.017], [0.421, 8.658, 11.769], [7.151, 5.95, 8.164], [3.136, 3.356, 7.173], [6.101, 8.537, 12.561], [9.757, 3.975, 6.262], [6.822, 9.285, 9.988], [4.71, 3.02, 7.145], [5.933, 3.689, 11.28], [2.086, 3.992, 9.484], [0.182, 9.459, 6.224], [2.316, 7.725, 5.926], [6.136, 0.165, 7.893], [9.752, 8.157, 5.887], [8.655, 4.036, 7.45], [6.038, 0.501, 6.333], [2.017, 0.12, 11.014], [9.465, 2.635, 5.456], [2.248, 4.898, 10.784], [4.958, 1.707, 6.207], [1.26, 6.576, 5.507], [10.224, 6.617, 6.072], [3.571, 0.466, 11.062], [2.491, 5.684, 18.564], [5.323, 2.568, 10.288], [8.463, 8.092, 11.447], [5.891, 5.716, 7.175], [1.317, 1.88, 8.475], [0.708, 3.971, 6.979], [5.931, 10.492, 9.452], [5.966, 4.04, 12.894], [0.189, 0.71, 8.634], [9.818, 6.382, 7.643], [6.092, 6.886, 10.663], [0.458, 9.828, 7.8], [9.933, 0.17, 5.508], [6.368, 1.309, 10.329], [9.016, 1.282, 6.224], [1.028, 5.937, 10.604], [6.062, 6.858, 6.001], [10.213, 0.286, 10.114], [9.345, 1.273, 7.845], [4.539, 5.926, 8.067], [1.961, 7.944, 16.195], [2.402, 7.455, 7.536], [9.806, 6.194, 12.408], [9.585, 5.311, 5.334], [0.494, 10.254, 11.439], [4.823, 3.155, 13.648], [4.741, 8.423, 7.588], [3.888, 2.067, 10.937], [9.691, 7.819, 12.446], [5.104, 2.772, 8.69], [3.864, 2.548, 14.818], [5.697, 9.625, 5.511], [1.774, 3.389, 8.044], [10.24, 3.702, 11.485], [5.662, 4.224, 6.575], [5.634, 5.644, 13.087], [3.788, 7.325, 8.343], [8.314, 0.879, 14.588], [4.366, 4.473, 24.33], [7.866, 9.726, 24.348], [6.116, 1.809, 23.233], [7.866, 0.694, 22.956], [10.172, 1.551, 21.146], [8.304, 3.987, 16.594], [6.117, 8.431, 24.718], [4.367, 3.22, 22.745], [7.869, 8.475, 22.763], [5.165, 10.231, 19.878], [4.0, 3.365, 16.199], [6.114, 5.621, 24.763], [6.112, 0.375, 24.77], [4.251, 0.977, 15.061], [4.749, 4.765, 18.688], [0.963, 8.844, 17.699], [3.724, 8.879, 20.496], [6.154, 6.443, 18.688], [2.813, 7.083, 21.182], [4.366, 0.693, 22.948], [8.952, 7.726, 19.238], [0.751, 3.33, 20.552], [4.365, 9.728, 24.345], [0.865, 0.694, 22.949], [0.866, 4.475, 24.336], [7.799, 4.861, 21.026], [4.368, 8.473, 22.762], [8.336, 3.066, 18.419], [7.864, 4.473, 24.334], [7.082, 8.078, 19.343], [2.616, 0.377, 24.766], [1.25, 0.137, 16.875], [6.22, 2.114, 21.093], [2.734, 3.748, 20.662], [2.617, 7.063, 23.243], [9.612, 3.181, 24.709], [9.091, 3.523, 20.245], [9.626, 1.689, 17.608], [3.793, 5.449, 20.419], [8.651, 9.487, 15.319], [9.619, 8.434, 24.719], [0.861, 0.025, 20.649], [8.934, 6.527, 20.824], [1.698, 5.202, 16.06], [7.866, 5.949, 22.95], [9.615, 1.812, 23.238], [8.066, 6.678, 17.533], [9.617, 7.064, 23.244], [2.618, 5.622, 24.763], [0.673, 5.336, 20.405], [2.672, 0.011, 21.33], [9.524, 8.958, 16.962], [5.382, 6.412, 16.735], [2.617, 3.182, 24.701], [0.861, 3.221, 22.752], [9.617, 0.377, 24.77], [2.616, 1.81, 23.232], [7.865, 3.222, 22.748], [10.179, 9.268, 19.563], [9.616, 5.622, 24.764], [0.867, 5.946, 22.949], [0.366, 4.013, 18.349], [0.866, 8.472, 22.762], [5.731, 7.06, 14.845], [0.866, 9.728, 24.344], [6.116, 7.064, 23.242], [6.114, 3.179, 24.703], [3.732, 5.15, 16.997], [7.503, 6.064, 14.879], [3.761, 6.159, 14.92], [4.367, 5.946, 22.945], [2.616, 8.434, 24.716], [9.495, 8.331, 13.962], [8.665, 2.006, 13.099], [8.852, 5.699, 16.107], [4.401, 6.936, 11.528], [5.272, 10.213, 13.949], [4.016, 10.424, 12.514], [0.164, 6.837, 18.237], [7.342, 4.765, 19.06], [2.286, 2.606, 14.362], [6.882, 8.735, 15.33], [1.344, 1.616, 19.264], [6.794, 1.812, 18.47], [2.145, 4.389, 12.352], [3.575, 7.688, 9.907], [4.494, 7.352, 19.367], [10.178, 2.904, 13.96], [2.21, 9.211, 19.206], [1.918, 6.618, 14.878], [4.396, 8.685, 14.552], [1.227, 2.702, 12.722], [5.936, 5.762, 20.947], [0.967, 1.941, 17.377], [3.82, 5.298, 10.756], [5.252, 1.595, 19.599]]}, "structure_after_r2SCAN": {"cell_angstrom": [10.5, 10.5, 30.0], "elements": "Si O O O O O Si Si Si O O Si O O O O Si O Si O O Si Si O O O Si O O Si O O Si Si O Si O Si O O Si Si Si O O O O O Si O O O O O O O O O Si O O O Si O Si O Si O O O Si O Hf Hf Hf O O O O O O O O O O O O Hf Hf Hf O O Hf Hf Hf O Hf Hf O Hf Hf O O O O O Hf O O O Hf Hf O Hf O O O Hf O Hf O O O O O O O O Hf O O O O O O Hf Hf Hf O Hf O O O O O Te Te Te Te O O O O O O O O O O O O Te O Te O Te O Te", "tags": "111000101110100101011000000101000111100011001001010100101011011010010101222211222112211111121122212121211122111121112212211112222212212122211122111111111111111111111111", "positions_angstrom": [[10.106, 5.307, 11.059], [9.008, 5.383, 9.872], [4.341, 10.281, 9.826], [1.648, 9.165, 5.608], [3.771, 7.743, 5.23], [7.476, 1.032, 5.871], [0.889, 5.626, 18.582], [8.667, 5.42, 8.284], [6.886, 8.212, 11.202], [10.429, 0.604, 12.69], [7.446, 3.611, 13.408], [5.131, 8.196, 6.017], [0.418, 8.683, 11.719], [7.151, 5.95, 8.164], [3.136, 3.356, 7.173], [6.06, 8.465, 12.576], [9.757, 3.975, 6.262], [6.787, 9.275, 10.007], [4.71, 3.02, 7.145], [5.98, 3.706, 11.198], [2.065, 3.999, 9.476], [0.182, 9.459, 6.224], [2.316, 7.725, 5.926], [6.136, 0.165, 7.893], [9.752, 8.157, 5.887], [8.655, 4.036, 7.45], [6.038, 0.501, 6.333], [1.999, 0.16, 10.976], [9.465, 2.635, 5.456], [2.25, 4.92, 10.759], [4.958, 1.707, 6.207], [1.26, 6.576, 5.507], [10.224, 6.617, 6.072], [3.555, 0.485, 11.05], [2.485, 5.809, 18.324], [5.329, 2.564, 10.272], [8.441, 8.14, 11.474], [5.891, 5.716, 7.175], [1.317, 1.88, 8.475], [0.708, 3.971, 6.979], [5.915, 10.482, 9.452], [5.994, 4.078, 12.8], [0.189, 0.71, 8.634], [9.818, 6.382, 7.643], [6.095, 6.874, 10.627], [0.458, 9.828, 7.8], [9.933, 0.17, 5.508], [6.357, 1.294, 10.33], [9.016, 1.282, 6.224], [1.044, 5.973, 10.572], [6.062, 6.858, 6.001], [10.188, 0.305, 10.104], [9.345, 1.273, 7.845], [4.539, 5.926, 8.067], [1.967, 8.047, 15.989], [2.402, 7.455, 7.536], [9.824, 6.239, 12.38], [9.585, 5.311, 5.334], [0.486, 10.282, 11.422], [4.852, 3.17, 13.517], [4.741, 8.423, 7.588], [3.893, 2.082, 10.921], [9.697, 7.862, 12.43], [5.104, 2.772, 8.69], [3.894, 2.648, 14.727], [5.697, 9.625, 5.511], [1.774, 3.389, 8.044], [10.259, 3.742, 11.434], [5.662, 4.224, 6.575], [5.642, 5.669, 12.96], [3.788, 7.325, 8.343], [8.291, 1.032, 14.485], [4.401, 4.576, 24.072], [7.901, 9.828, 24.09], [6.151, 1.912, 22.975], [7.901, 0.796, 22.697], [10.191, 1.655, 20.9], [8.274, 4.133, 16.325], [6.153, 8.534, 24.459], [4.402, 3.323, 22.487], [7.905, 8.578, 22.504], [5.206, 10.349, 19.584], [4.044, 3.53, 16.049], [6.149, 5.723, 24.504], [6.148, 0.477, 24.511], [4.297, 1.095, 15.05], [4.766, 4.907, 18.468], [1.014, 8.968, 17.52], [3.783, 9.011, 20.268], [6.199, 6.579, 18.479], [2.832, 7.208, 20.931], [4.401, 0.796, 22.69], [8.971, 7.902, 18.966], [0.793, 3.44, 20.328], [4.401, 9.83, 24.087], [0.901, 0.797, 22.69], [0.901, 4.577, 24.077], [7.844, 4.968, 20.772], [4.403, 8.576, 22.503], [8.384, 3.207, 18.159], [7.9, 4.576, 24.075], [7.102, 8.241, 19.068], [2.651, 0.48, 24.508], [1.254, 0.249, 16.643], [6.242, 2.207, 20.828], [2.756, 3.878, 20.402], [2.653, 7.166, 22.984], [9.648, 3.284, 24.45], [9.13, 3.635, 19.985], [9.66, 1.816, 17.297], [3.832, 5.583, 20.204], [8.709, 9.647, 15.229], [9.654, 8.536, 24.46], [0.887, 0.119, 20.476], [8.938, 6.639, 20.513], [1.739, 5.311, 15.778], [7.902, 6.051, 22.692], [9.65, 1.914, 22.979], [8.108, 6.76, 17.308], [9.653, 7.167, 22.985], [2.653, 5.725, 24.505], [0.668, 5.427, 20.149], [2.731, 0.183, 21.061], [9.516, 9.057, 16.866], [5.415, 6.563, 16.534], [2.652, 3.284, 24.442], [0.896, 3.324, 22.493], [9.652, 0.479, 24.512], [2.651, 1.913, 22.973], [7.901, 3.324, 22.49], [10.237, 9.399, 19.347], [9.651, 5.724, 24.505], [0.903, 6.049, 22.691], [0.311, 4.176, 18.03], [0.902, 8.575, 22.503], [5.779, 7.24, 14.675], [0.901, 9.831, 24.086], [6.152, 7.167, 22.983], [6.15, 3.282, 24.444], [3.756, 5.327, 16.803], [7.552, 6.268, 14.664], [3.794, 6.339, 14.683], [4.402, 6.049, 22.686], [2.651, 8.537, 24.457], [9.555, 8.402, 13.939], [8.679, 2.117, 13.013], [8.888, 5.82, 15.877], [4.417, 6.88, 11.513], [5.27, 10.364, 13.929], [3.972, 10.456, 12.513], [0.19, 6.975, 18.0], [7.335, 4.843, 18.823], [2.315, 2.633, 14.282], [6.943, 8.92, 15.204], [1.347, 1.746, 19.018], [6.876, 1.901, 18.229], [2.138, 4.427, 12.331], [3.588, 7.667, 9.905], [4.514, 7.475, 19.131], [10.206, 2.978, 13.885], [2.256, 9.324, 18.995], [1.952, 6.756, 14.654], [4.431, 8.88, 14.609], [1.241, 2.739, 12.678], [5.98, 5.907, 20.704], [1.0, 2.053, 17.151], [3.834, 5.266, 10.713], [5.316, 1.703, 19.323]]}, "run_times": ["melt and quench of 2 cells with the learned potential PET-MAD, 64 runs (168 atoms): 2,813 to 6,024 s each on 4 vCPUs (AMD EPYC, Intel Xeon).", "r²SCAN relaxation, 128 runs (168 atoms): 122 to 810 s each on 16 vCPUs (AMD EPYC, Intel Xeon).", "HSE06 single point, 4 runs (168 atoms): 427 to 714 s each on 16 vCPUs (AMD EPYC, Intel Xeon)."]}